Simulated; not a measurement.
{"formula": "W3FeB4", "space_group": "Pmm2", "property": "Bader charges", "method": {"name": "r²SCAN, with Bader's analysis of the density", "program": "our DFT code", "known_error": "In our tests on over 100 crystals, our DFT code's and VASP's mean charges of an element differed by 0.01 e in the median, and by about 0.3 e at most, in perchlorates, where our DFT code's match a calculation with all the electrons."}, "notes": ["Sites are numbered by element in the order of the structure's list, and are given only where an element's atoms differ by 0.05 e or more.", "A Bader charge is not an oxidation state: in a salt it's usually smaller, and in an alloy it also counts how the atoms share the space.", "Our own script averages the atoms' charges, and gives any maximum of the density on a bond between two like atoms of a non-metal or metalloid to those atoms.", "Electrons between the atoms, as in an electride, count as an atom's unless the density has a maximum there.", "The values leave out spin–orbit coupling.", "The remaining notes are on the crystal's structure and ground state.", "r²SCAN puts the magnetic metals Cr, Fe and Co too low in energy beside many of their compounds, so one that has been made can seem unstable, most of all where that element is among its competing phases.", "r²SCAN can give a metal moments that are too large, or that the real one lacks, and can choose the wrong order."], "values": {"mean_charges_e": {"W": 0.83, "Fe": 0.59, "B": -0.77}, "charges_of_unlike_sites_e": {"W1": 0.88, "W2": 0.8, "W3": 0.8, "B1": -0.65, "B2": -0.8, "B3": -0.81, "B4": -0.81}, "mean_basin_volumes_Å3": {"W": 12.8, "Fe": 9.3, "B": 7.9}}, "structure": {"cell": {"a": 3.057, "b": 3.142, "c": 8.255}, "sites": [["W", "1a", 0, 0, 0], ["W", "1b", 0, 0.5, 0.4883], ["W", "1c", 0.5, 0, 0.7021], ["Fe", "1d", 0.5, 0.5, 0.209], ["B", "1a", 0, 0, 0.2765], ["B", "1b", 0, 0.5, 0.792], ["B", "1c", 0.5, 0, 0.3999], ["B", "1d", 0.5, 0.5, 0.9176]], "relaxed_in": "r²SCAN", "starting_structure": "a guess, made by putting other elements into another crystal's structure, and relaxing or resizing it with learned potentials"}, "ground_state": {"method": "r²SCAN", "program": "our DFT code", "energy_above_hull_meV_per_atom": 48, "magnetic_order": "antiferromagnetic"}, "run_times": {"this_property": ["Our DFT code, r²SCAN single point with Bader charges (16 atoms, 512 k-points, spin-polarised): 54 s on 16 vCPUs (AMD EPYC)."]}}